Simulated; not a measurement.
{"formula": "Y2CS", "space_group": "R-3m", "property": "infrared spectrum", "method": {"name": "r²SCAN, from the harmonic vibrations at Γ and the Born charges", "program": "dft", "known_error": "In our tests of r²SCAN on 200 measured infrared and Raman lines of 41 crystals, half of the frequencies were within 1.6% and nine in ten within 7%, soft ones worst, but no intensity was compared with a measurement."}, "notes": ["By symmetry, the optical modes are A1g + Eg, seen in Raman spectra alone; and 2A2u + 2Eu, seen in infrared spectra alone.", "Only a few kinds of bond are examined in naming a mode's motion, so it may also stretch others.", "The lines are at their harmonic, transverse frequencies. Stability away from Γ wasn't calculated. Intensities are areas, averaged over directions and for a mole of the formula as it's written. A relative one has the largest as 100, and is null where symmetry forbids the line. Brackets give the direction of the field that is absorbed. Only the main shares of the kinetic energy are given."], "caution": "Some of these results are doubtful; see the notes after them.", "structure": {"cell": {"a": 3.72, "c": 19.074}, "sites": [["Y", "6c", 0, 0, 0.263], ["C", "3a", 0, 0, 0], ["S", "3b", 0, 0, 0.5]], "relaxed_in": "r²SCAN", "starting_structure": "a calculated one from the Alexandria database"}, "values": {"infrared_active_lines": 4, "strongest_line_cm-1": null}, "ground_state": {"method": "r²SCAN", "program": "dft", "energy_above_hull_meV_per_atom": 0, "magnetic_order": "none"}, "notes_on_the_results": {"notes": ["In r²SCAN the gap is only 0.12 eV, under the 0.3 eV that we ask of an infrared spectrum. So the spectrum's numbers are only as calculated, and none but the number of lines counts as a value.", "The second strongest line, at 292 cm⁻¹, is 90% as strong as the strongest, so a small error could make them change places.", "The Born charges, as means over directions and each element's atoms, are 4.31 for Y, −5.42 for C and −3.20 for S. A line's dipole needn't follow from the mean Born charges, since their principal values run from −6.24 to −3.79 for C.", "The remaining notes are on the crystal's structure and ground state.", "In r²SCAN, a gap as narrow as this crystal's is often half the real one, or less."]}, "run_times": {"this_property": ["r²SCAN DFPT Γ-point phonons, permittivity and Born charges with their ground state (4 atoms, 500 k-points, 2,916-point k-mesh for the density and further k-points of its own for the field's response): 36 s on 16 vCPUs (Intel Xeon)."]}}